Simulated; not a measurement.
{"formula": "SrCaO2", "space_group": "P4/mmm", "property": "Seebeck coefficient against doping and temperature", "of": {"carriers": "electrons"}, "method": {"name": "Boltzmann equation at a constant relaxation time, on r²SCAN's bands with spin–orbit coupling", "program": "The DFT code and BoltzTraP2 26.3.1", "known_error": "In our only tests with gaps over 1 eV in r²SCAN, on three oxides and TiCoSb, whose gaps reach 2.2 eV, it fell short of all 14 measured coefficients, typically by a third."}, "notes": ["BoltzTraP2 interpolated the bands from 330 k-points that symmetry leaves distinct, and misses further points near the edges by about 1 meV.", "Each mass is that of one parabolic band with as many electrons and the same conductivity or Seebeck coefficient.", "The values without an axis are for grains of all orientations side by side.", "While one sign of carrier conducts, the coefficient depends on how the relaxation time changes with energy, and not on its length. The second set of values has scattering in proportion to the density of states, which in doped crystals missed measurements by more, nearly always falling short, and sometimes had the wrong sign.", "The highest power factor is sought among the dopings of 10¹⁷ to 10²¹ per cm³ that give the coefficient the carriers' own sign, and leave the Fermi level within 0.5 eV of the gap.", "Doping only moves the Fermi level in the static crystal's bands, which is crude at 10²¹ per cm³. Phonon drag and polarons are left out, and whether the crystal can be so doped or so heated isn't calculated.", "The remaining notes are on the crystal's structure and ground state.", "The gap in r²SCAN is typically 20 to 30% too narrow, by our tests."], "caution": "The crystal's structure or ground state is in some doubt; see the notes after the results.", "values": {"net_doping_per_cm3": [1e+18, 1e+19, 1e+20, 1e+21], "seebeck_coefficient_microvolt_per_K": {"300 K": [-527, -330, -149, -39], "600 K": [-617, -419, -227, -76], "900 K": [-669, -471, -277, -108]}, "seebeck_coefficient_with_scattering_by_density_of_states_microvolt_per_K": {"300 K": [-475, -282, -113, -24], "600 K": [-569, -372, -185, -50], "900 K": [-622, -424, -232, -75]}, "seebeck_coefficient_by_axis_microvolt_per_K": {"a": {"300 K": [-526, -330, -149, -39], "600 K": [-616, -419, -227, -76], "900 K": [-669, -471, -276, -108]}, "c": {"300 K": [-528, -331, -149, -39], "600 K": [-617, -420, -227, -76], "900 K": [-670, -472, -277, -108]}}, "conductivity_over_relaxation_time_1e18_per_ohm_m_s": {"300 K": [0.05, 0.5, 5.0, 48], "600 K": [0.05, 0.5, 4.9, 48], "900 K": [0.049, 0.49, 4.9, 47]}, "conductivity_over_relaxation_time_by_axis_1e18_per_ohm_m_s": {"a": {"300 K": [0.05, 0.5, 5.0, 48], "600 K": [0.05, 0.5, 5.0, 48], "900 K": [0.049, 0.49, 4.9, 47]}, "c": {"300 K": [0.049, 0.49, 5.0, 48], "600 K": [0.049, 0.49, 4.9, 48], "900 K": [0.049, 0.49, 4.9, 47]}}, "fermi_level_above_the_conduction_band_bottom_eV": {"300 K": [-0.09, -0.03, 0.05, 0.27], "600 K": [-0.24, -0.12, 0.02, 0.27], "900 K": [-0.41, -0.23, -0.04, 0.25]}, "conductivity_mass_in_electron_masses": {"300 K": [0.56, 0.56, 0.56, 0.59], "600 K": [0.57, 0.57, 0.57, 0.59], "900 K": [0.58, 0.58, 0.58, 0.59]}, "seebeck_mass_in_electron_masses": {"300 K": [1.3, 1.3, 1.3, 1.3], "600 K": [1.3, 1.3, 1.3, 1.3], "900 K": [1.3, 1.3, 1.3, 1.3]}, "highest_power_factor_over_relaxation_time_1e10_W_per_m_K2_s": {"300 K": 11, "600 K": 31, "900 K": 56}, "doping_at_that_power_factor_per_cm3": {"300 K": 1e+20, "600 K": 4e+20, "900 K": 7e+20}, "seebeck_coefficient_at_that_power_factor_microvolt_per_K": {"300 K": -131, "600 K": -131, "900 K": -132}, "gap_of_these_bands_eV": 3.83}, "structure": {"cell": {"a": 3.534, "c": 4.993}, "sites": [["Sr", "1a", 0, 0, 0], ["Ca", "1d", 0.5, 0.5, 0.5], ["O", "1b", 0, 0, 0.5], ["O", "1c", 0.5, 0.5, 0]], "relaxed_in": "r²SCAN", "starting_structure": "a calculated one from the Materials Project"}, "ground_state": {"method": "r²SCAN", "program": "dft", "energy_above_hull_meV_per_atom": 54, "magnetic_order": "none"}, "notes_on_the_results": {"notes": ["The bands have a gap of 3.83 eV, against a gap of 3.86 eV without spin–orbit coupling.", "Within 0.3 eV of their bottom, the conduction bands have minima at Γ (one valley) and at M (one valley, shared by 2 bands). Valleys with a barrier of under 15 meV between them count as one.", "The remaining notes are on the crystal's structure and ground state.", "Another structure of this formula, one from Alexandria in space group R-3m, lies 26 meV per atom below the crystal."]}, "run_times": {"this_property": ["r²SCAN+SOC single point with band energies, 2 runs (4 atoms, 150 k-points): 17 s (bands at 103 k-points) and 21 s (bands at 72 k-points) on 4 vCPUs (Intel Xeon).", "r²SCAN+SOC single point with band energies (4 atoms, 150 k-points, bands at 179 k-points): 7 s on 16 vCPUs (AMD EPYC).", "BoltzTraP2, band interpolation and Boltzmann transport (4 atoms, 8 bands, 330 irreducible k-points): 8 s on 4 vCPUs (AMD EPYC).", "BoltzTraP2, band interpolation and search for valleys (4 atoms, 8 bands, 330 irreducible k-points): 4 s on 4 vCPUs (AMD EPYC).", "Together these used 5.2 vCPU-minutes."]}}